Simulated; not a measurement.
{"formula": "Ca4Zn2N", "space_group": "I4_1/amd", "property": "orbital make-up of the electronic states", "method": {"name": "r²SCAN, with Löwdin's projections of the states", "program": "our DFT code", "known_error": "In our tests on 61 crystals, our DFT code and VASP agreed within 0.05 eV on a centre and 1 point on a share nine times in ten, but another choice of orbitals often changes a share by 10 to 60% of itself, and typically moves a centre by 0.1 eV, or by 0.3 for an early metal's d and 0.7 for a metal's p."}, "notes": ["Our DFT code projects the states on free atoms' orbitals, made orthogonal by Löwdin's method, and our own script averages over energy, so counts and shares are approximate.", "A shell's centre is the mean energy of the middle 80% of its filled states, over all its element's atoms, and its marks are the means around their 10% and 90% points. Its count includes its share of the bonds, so a formally empty shell has one too.", "What a shell has below the lowest energy that is counted, as in the 2s bands of N, O and F, is left out, so its count can be short.", "In our tests against measurement (in arXiv:1505.05245 and arXiv:2007.11150), r²SCAN put the d states of Zn and Cd 1.6 to 3.2 eV too high.", "Energies are from the Fermi level, and states are counted down to −12 eV, or −17 for Zn 3d. A shell may have gaps between its marks, so its centre is a mean and needn't be a level. Weight in a distant band can pull a mark far out, and the centre too.", "Densities of states are of both spins, and are converged to about 5%, except beside narrow peaks and in dips. Those at the Fermi level are averaged over about 0.1 eV, so beside a steep edge they take in its tail.", "The empty d shell of Ca is projected on for the shares, and not for the counts.", "The d shell of Ca is wide enough to take in part of the neighbours' states, so its weight at the Fermi level can be too high."], "caution": "Some of these results are doubtful; see the notes after them.", "values": {"filled_shells": {"Zn 3d": {"electrons_per_atom": 10.0, "centre_eV": -6.99, "lower_mark_eV": -7.1, "upper_mark_eV": -6.8}, "N 2p": {"electrons_per_atom": 5.0, "centre_eV": -2.52, "lower_mark_eV": -3.3, "upper_mark_eV": -1.6}}, "states_at_the_fermi_level_per_eV_per_atom": 0.46, "mean_states_per_eV_per_atom_in_ranges_from_the_fermi_level": {"−1.5 to 0 eV": 0.44, "−0.3 to 0 eV": 0.43, "0 to 0.3 eV": 0.55, "0 to 1.5 eV": 0.38}, "shares_at_the_fermi_level_percent": {"Ca 3d": 57, "N 2p": 2, "the rest": 42}, "states_at_the_fermi_level_per_eV_per_atom_of_its_element": {"Ca 3d": 0.45, "Zn 3d": 0.004, "N 2p": 0.054}}, "structure": {"origin_choice": 2, "cell": {"a": 4.797, "c": 28.689}, "sites": [["Ca", "8e", 0, 0.25, 0.1247], ["Ca", "8e", 0, 0.25, 0.7929], ["Zn", "8e", 0, 0.25, 0.2809], ["N", "4a", 0, 0.75, 0.125]], "relaxed_in": "r²SCAN", "starting_structure": "a calculated one, made by putting other elements into a structure from the Materials Project or the Crystallography Open Database and relaxing it with the learned potential PET-OMat"}, "ground_state": {"method": "r²SCAN", "program": "our DFT code", "energy_above_hull_meV_per_atom": 43, "magnetic_order": "antiferromagnetic"}, "notes_on_the_results": {"notes": ["Within 1.5 eV of the Fermi level the density of states, per eV and atom and averaged over about 0.1 eV, is highest (0.73) at −0.60 eV. It stays above half of that from −1.18 to +0.62 eV. Within 1.5 eV of the Fermi level it is lowest (0.13) at the lower end of that range.", "The rest of the states lies in shells that aren't named, such as most elements' outer s, or in no orbital, as between the atoms. At the Fermi level it is so large that the named shells are a poor description. Most metals' empty p shells aren't projected on, so their neighbours' counts and shares take in part of that weight.", "The remaining notes are on the crystal's structure and ground state.", "Only some starts reach its moments, and DFT often gives such a metal moments that the real one lacks, so this one's may not be real.", "In its magnetic order, a distortion shifts atoms by up to 0.02 Å, which is averaged out in the structure that is given."]}, "run_times": {"this_property": ["Our DFT code, r²SCAN single point with density of states, 4 runs (28 atoms, 256 k-points, 1,372-point k-mesh for the density of states, spin-polarised): 9.6 to 12 min each on 16 vCPUs (AMD EPYC), summing to 42 min.", "Of these, the runs added for the analysis of the shells (methods run: r²SCAN) used 5.7 vCPU-hours.", "Of these, the runs added for the analysis of the Fermi level (methods run: r²SCAN) used 5.6 vCPU-hours.", "A calculation may also rest on runs that weren't added for it."]}}